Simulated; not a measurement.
{"material": "anatase TiO₂ with 5 Hf for Ti in 8 formula units, with its cations in a quasi-random order, stress-free", "wanted": "its permittivity, soft modes and gap, as a capacitor's dielectric", "series": ["anatase TiO₂ with 5 M for Ti in 8 formula units, with its cations in a quasi-random order, stress-free: M changes", "anatase TiO₂ with n times 1 Hf for Ti, with its cations in a quasi-random order, stress-free: the share changes"], "method": "Plane-wave PAW DFT in VASP 6.6.1 (a patched build, r10), at 0 K and without spin, in a neutral periodic cell, Ti₃Hf₅O₁₆. It has a cutoff of 600 eV, mostly the GW potentials, a correction for Pulay stress, and 8 k-points, moved a quarter of a step off Γ. Its cations' order is the one in that cell whose pair correlations are nearest to a random alloy's. The learned potential PET-MAD searched for distortions from 34 shaken starts, and PBEsol relaxed its lowest minimum. Each functional relaxed the atoms and the lattice itself, and went on downhill wherever a vibration at Γ was unstable, alone or with a strain, whose stiffness was taken from the learned potential. So only distortions with this cell's period were tried. Force constants are by central differences: along all 69 directions in PBEsol, and along the soft and polar ones (13 in r²SCAN+rVV10 and 13 in the LDA) in the others, with PBEsol's between the rest. Optical permittivities and Born charges are by perturbation theory, which VASP doesn't have for meta-GGAs. So each permittivity that is labelled r²SCAN+rVV10 has that functional's structure and forces, but PBEsol's optical part and Born charges on that structure. For fields of 1 MV/cm, the atoms are relaxed at fixed strain under the field's forces on their zero-field Born charges, with the symmetry that the field leaves. Gaps are on a finer mesh through Γ. A hybrid's is for the r²SCAN+rVV10 structure, as PBEsol's gap there plus the hybrid's change from it on a coarse mesh. The dielectric-dependent hybrid is PBE0 with its share of exact exchange set to 1 over PBEsol's mean optical permittivity there.", "definitions": "Permittivities are relative and at fixed strain, for one domain with classical ions at 0 K, and have no part from moving walls, hopping defects or carriers. a, b and c are the conventional axes of the ideal anatase structure, as this cell deforms them. Where it shears them, values along a, b and c are along the three perpendicular directions that lie nearest to them. A mean is a third of the trace. A numerical range is for every force constant being 0.1 eV/Å² stiffer or softer, and a permittivity is given as over a value where a direction that carries a dipole is too flat to resolve. The permittivity between two fields is the change in electric displacement over the change in field, each applied to the relaxed cell. An axis's soft mode is the lowest transverse vibration that gives at least a tenth of the ions' permittivity along it, or else the one that gives most. Where several give about a tenth, a slight change in the forces can change which that is. A negative frequency is an imaginary one. A polar distortion is one that allows a polarisation which the ions on their ideal sites wouldn't, and may be only a dopant's off-centring. Shifts are from the nearest ideal sites, less the anions' mean shift. Their polarisation has no part from the electrons, and includes that of the atoms that move around a dopant or vacancy, which isn't ferroelectricity. Space groups hold within 0.012 Å, and coordinations are Hoppe's effective ones. A cell's framework is the bonds of the cations on Ti's sites, up to 1.3 times each one's mean length. The cell counts as its phase while it keeps most of the ideal framework's bonds, gains few others, and keeps roughly its shape, so it may be tilted, distorted, or rebuilt around a dopant.", "known_errors": ["Against measurements, where the first method is judged by marks that were set beforehand. In these checks alone, a cell with any polar distortion counts as having a 1/ε of 0, since none of the measured crystals is ferroelectric.", "1/ε of rutile, anatase, SnO₂ and GeO₂ at room temperature, in r²SCAN+rVV10, PBEsol and the LDA: 7 values are off by a mean 27%, 31% and 21%, or with signs −23%, −31% and −19% (mark 20%). That misses.", "1/ε of rutile, titanates and BaZrO₃ under 50 K, in r²SCAN+rVV10, PBEsol and the LDA: 6 values are off by a mean 32%, 49% and 31%, or with signs −27%, −49% and −2.7% (mark 20%). That misses.", "1/ε between undoped oxides or their axes, in r²SCAN+rVV10, PBEsol and the LDA: 20 changes are off by 23%, 24% and 26% of their mean size (mark 50%); the sign is right in 20, 20 and 20 of 20 (mark 80%). That passes. Scored again afterwards, with each polar cell's own permittivity: 20 changes are off by 24%, 26% and 26% of their mean size; the sign is right in 20, 19 and 20 of 20.", "1/ε with doping or alloying, in rutile, perovskites and MgO, where Al in rutile has only a sign, in r²SCAN+rVV10, PBEsol and the LDA: 7 changes are off by 132%, 122% and 136% of their mean size (mark 50%); the sign is right in 8, 5 and 7 of 10 (mark 80%). That misses. Scored again afterwards, with each polar cell's own permittivity: 7 changes are off by 62%, 72% and 63% of their mean size; the sign is right in 8, 6 and 7 of 10.", "SrTiO₃'s permittivity between ±1 MV/cm at room temperature, from a fit that is probably extrapolated, and which of two directions in rutile a field lowers more, in r²SCAN+rVV10, PBEsol and the LDA: 1 value is off by 39%, 54% and 17%, or with signs 39%, 54% and 17% (mark 30%); the sign is right in 1, 1 and 1 of 1 (mark 100%). That misses.", "Undoped oxides' soft modes at room temperature, in r²SCAN+rVV10, PBEsol and the LDA: 11 values are off by a mean 17%, 27% and 15%, or with signs −14%, −27% and −9% (mark 15%). That misses.", "Undoped oxides' lattice constants at room temperature, in r²SCAN+rVV10, PBEsol and the LDA: 12 values are off by a mean 0.2%, 0.3% and 1.2%, or with signs −0.2%, −0.3% and −1.2% (mark 0.5%). That passes.", "Undoped oxides' optical permittivity, which for the first method is PBEsol's on its structure, in r²SCAN+rVV10, PBEsol and the LDA: 7 values are off by a mean 15%, 16% and 15%, or with signs 15%, 16% and 15% (mark 10%). That misses.", "Undoped oxides' gaps, mostly optical ones, in HSE06, the dielectric-dependent hybrid, r²SCAN+rVV10, PBEsol and the LDA: 18 values are off by a mean 8%, 6%, 29%, 42% and 40%, or with signs −2.6%, 3.0%, −29%, −42% and −40% (mark 10%); 11 changes are off by 38%, 20%, 38%, 48% and 43% of their mean size (mark 50%); the sign is right in 10, 11, 10, 9 and 10 of 11 (mark 80%). That passes.", "A ferroelectric cell's permittivity is that of one frozen domain. So a dopant or strain that makes it more polar can lower it here, and yet raise it at room temperature, by bringing the Curie point nearer. No such permittivity has a check against measurements.", "A finer k-mesh moved a soft mode's force constant by up to 0.1 eV/Å² in rutile, anatase and SrTiO₃, which is about 3% of a permittivity of 100, and 30% of one of 1,000. Equivalent axes can differ by as much. Four cases were repeated whole on finer meshes, which moved their gaps by under 1%.", "In the first 63 repeats in Quantum ESPRESSO, with other potentials, PBEsol's 1/ε differed by a median 3%. Soft crystals differed more: KTaO₃'s permittivity was about 330 here and 2,500 there, and BaO's 109 and 75.", "A doped cell is one arrangement, and not an average over them. So the arrangement, and the cell's shape, can decide the sign of a change, and of a trend with the share.", "The learned potential slightly favours polar forms. Of the first 135 cells that were searched again from another seed, two ended lower, by 1 and 4 meV per formula unit. "], "static_permittivity_along_a_b_c": {"r²SCAN+rVV10": [22.9, 22.9, 16.7], "PBEsol": [24.2, 24.2, 17.3], "LDA": [22.1, 22.1, 16.3]}, "mean_static_permittivity": {"r²SCAN+rVV10": 20.8, "PBEsol": 21.9, "LDA": 20.2}, "principal_static_permittivities": {"r²SCAN+rVV10": [16.5, 22.3, 23.8], "PBEsol": [17.1, 23.4, 25.0], "LDA": [16.2, 21.6, 22.7]}, "optical_permittivity_along_a_b_c": {"PBEsol on the r²SCAN+rVV10 structure": [5.07, 5.07, 4.75], "PBEsol": [5.06, 5.06, 4.75], "LDA": [5.1, 5.1, 4.77]}, "along b (the most polarisable axis in PBEsol)": {"static_permittivity's_numerical_range": {"r²SCAN+rVV10": [22.8, 23.1], "PBEsol": [24.0, 24.4], "LDA": [22.0, 22.3]}, "permittivity_between_fields_of_±1_MV_per_cm": {"r²SCAN+rVV10": 22.9, "PBEsol": 24.1, "LDA": 22.1}, "polarisation_gained_in_each_field_uC_per_cm2": {"r²SCAN+rVV10": [1.94, 1.94], "PBEsol": [2.05, 2.04], "LDA": [1.87, 1.87]}, "energy_stored_in_each_field_J_per_cm3": {"r²SCAN+rVV10": [0.97, 0.97], "PBEsol": [1.02, 1.02], "LDA": [0.93, 0.93]}}, "soft_mode_along_a_b_c_per_cm": {"r²SCAN+rVV10": [251, 251, 309], "PBEsol": [242, 242, 301], "LDA": [245, 245, 317]}, "its_share_of_the_ions'_permittivity": {"r²SCAN+rVV10": [0.14, 0.14, 0.46], "PBEsol": [0.15, 0.15, 0.45], "LDA": [0.16, 0.16, 0.41]}, "the_cell's_lowest_and_highest_optical_vibration_per_cm": {"PBEsol": [40, 848]}, "gap_eV": {"r²SCAN+rVV10": 3.33, "PBEsol": 2.9, "LDA": 2.89, "HSE06": 4.53, "dielectric-dependent hybrid": 4.81}, "dielectric-dependent_hybrid's_share_of_exact_exchange": 0.201, "space_group": {"r²SCAN+rVV10": "P2, barely polar", "PBEsol": "P2, barely polar", "LDA": "P2, barely polar"}, "a_b_c_A": {"r²SCAN+rVV10": [3.904, 3.904, 10.183], "PBEsol": [3.9, 3.9, 10.221], "LDA": [3.872, 3.872, 10.148]}, "angles_deg": {"r²SCAN+rVV10": [89.8, 89.8, 90.1], "PBEsol": [89.8, 89.8, 90.1], "LDA": [89.8, 89.8, 90.1]}, "volume_per_formula_unit_A3": {"r²SCAN+rVV10": 38.79, "PBEsol": 38.86, "LDA": 38.03}, "mean_polar_shift_of_Ti_along_a_b_c_A": {"r²SCAN+rVV10": [-0.002, 0.002, 0.0], "PBEsol": [-0.002, 0.002, 0.0], "LDA": [-0.002, 0.002, 0.0]}, "polarisation_of_the_ions'_shifts_by_formal_charges_uC_per_cm2": {"r²SCAN+rVV10": 0.0, "PBEsol": 0.1, "LDA": 0.1}, "what_explains_them_in_r²SCAN+rVV10": {"by_element": {"Ti": {"mean_bond_A": 1.966, "shortest_bond_A": 1.924, "coordination": 5.9, "largest_shift_A": 0.05, "mean_PBEsol_born_charge_along_a_b_c_e": [5.77, 5.77, 5.12]}, "Hf": {"mean_bond_A": 2.064, "shortest_bond_A": 2.016, "coordination": 5.9, "largest_shift_A": 0.06, "mean_PBEsol_born_charge_along_a_b_c_e": [5.66, 5.66, 5.18]}, "O": {"largest_shift_A": 0.14, "mean_PBEsol_born_charge_along_a_b_c_e": [-2.85, -2.85, -2.58]}}, "framework's_bonds": {"ideal": 48, "lost": 0, "new": 0}, "valence_edge": {"over_the_mean_potential_at_the_oxygen_cores_eV": 121.95, "elements'_shares": {"O": 0.97}}, "conduction_edge": {"over_the_mean_potential_at_the_oxygen_cores_eV": 125.28, "elements'_shares": {"Ti": 0.8, "Hf": 0.16}}}, "changes": {"from": "anatase TiO₂, stress-free", "1000 over the mean static permittivity": {"r²SCAN+rVV10": 27.0, "PBEsol": 26.4, "LDA": 27.2, "methods_agree_on_the_sign": "yes"}, "the permittivity between fields of ±1 MV/cm along the most polarisable axis": {"r²SCAN+rVV10": -34.4, "PBEsol": -38.5, "LDA": -31.0, "methods_agree_on_the_sign": "yes"}, "the gap, in eV": {"r²SCAN+rVV10": 0.78, "PBEsol": 0.76, "LDA": 0.78, "HSE06": 0.84, "dielectric-dependent hybrid": 1.31, "methods_agree_on_the_sign": "yes"}}, "r²SCAN+rVV10_structure": {"cell_A": [[3.901, 3.901, 0.011], [3.906, -3.906, 0.0], [-0.013, -0.013, -10.183]], "fractional_positions": {"Ti": "0.0027 0.5019 0.5050; 0.2500 0.7447 0.7500; 0.4973 0.5019 0.9950", "Hf": "0.4977 0.9968 0.5055; 0.2500 0.2555 0.2500; 0.0023 0.9968 0.9945; 0.7500 0.2555 0.7500; 0.7500 0.7468 0.2500", "O": "0.0020 0.5027 0.3057; 0.0081 0.5079 0.7044; 0.0074 0.9923 0.7899; 0.4992 0.0000 0.3003; 0.2573 0.2578 0.0391; 0.2427 0.2578 0.4609; 0.4926 0.9923 0.7101; 0.0008 0.0000 0.1997; 0.2440 0.7397 0.5506; 0.2560 0.7397 0.9494; 0.4919 0.5079 0.7956; 0.7564 0.2584 0.5451; 0.7429 0.7413 0.0391; 0.7571 0.7413 0.4609; 0.7436 0.2584 0.9549; 0.4980 0.5027 0.1943"}}, "run_times": ["a search with the learned potential PET-MAD (24 atoms): 105 s on 16 vCPUs (AMD EPYC).", "PBEsol relaxation in VASP, 2 runs (24 atoms): 125 to 170 s each on 16 vCPUs (Intel Xeon).", "PBEsol forces on displaced atoms in VASP, 3 runs (24 atoms): 1,195 to 1,509 s each on 16 vCPUs (AMD EPYC, Intel Xeon).", "r²SCAN+rVV10 relaxation in VASP (24 atoms): 762 s on 16 vCPUs (AMD EPYC).", "PBEsol permittivity and Born charges by perturbation theory in VASP, 2 runs (24 atoms): 609 to 651 s each on 16 vCPUs (AMD EPYC, Intel Xeon).", "r²SCAN+rVV10 forces on displaced atoms in VASP, 2 runs (24 atoms): 891 to 1,341 s each on 16 vCPUs (AMD EPYC).", "r²SCAN+rVV10 relaxation under constant forces in VASP, 2 runs (24 atoms): 717 to 768 s each on 16 vCPUs (AMD EPYC).", "r²SCAN+rVV10 levels on a fine mesh in VASP (24 atoms): 780 s on 16 vCPUs (AMD EPYC).", "PBEsol relaxation under constant forces in VASP, 2 runs (24 atoms): 202 to 493 s each on 16 vCPUs (AMD EPYC).", "PBEsol levels on a fine mesh in VASP, 2 runs (24 atoms): 195 to 333 s each on 16 vCPUs (AMD EPYC, Intel Xeon).", "LDA relaxation in VASP (24 atoms): 175 s on 16 vCPUs (AMD EPYC).", "LDA forces on displaced atoms in VASP (24 atoms): 545 s on 16 vCPUs (Intel Xeon).", "LDA permittivity and Born charges by perturbation theory in VASP (24 atoms): 561 s on 16 vCPUs (AMD EPYC).", "LDA relaxation under constant forces in VASP, 2 runs (24 atoms): 137 to 332 s each on 16 vCPUs (AMD EPYC, Intel Xeon).", "LDA levels on a fine mesh in VASP (24 atoms): 280 s on 16 vCPUs (AMD EPYC).", "HSE06 single point in VASP (24 atoms): 637 s on 32 vCPUs (Intel Xeon).", "dielectric-dependent hybrid single point in VASP (24 atoms): 846 s on 32 vCPUs (AMD EPYC)."]}